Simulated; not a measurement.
{"material": "amorphous HfAl₂O₅", "defect": "interstitial H", "method": "These results are calculated by density functional theory, in the hybrid HSE06 unless a key names another functional. The film is modelled by 6 periodic cells, with no surface, which were chosen from 8 for a low energy and a wide gap. First the learned potential PET-MAD-S 1.6 quenched them from the melt at about 70 K/ps, with springs to keep hot anions from pairing. r²SCAN then aged each by keeping whichever of over 100 local disturbances lowered it, and r²SCAN+rVV10 relaxed it to zero stress. Plain r²SCAN then relaxed its atoms once more. Each site is a random hollow of a cell. The film only relaxes about the defect, and isn't melted or annealed with it, so an impurity that was there during growth may be bonded otherwise. The search can move the defect by a bond or more, and to another place at each charge. Our plane-wave PAW DFT code relaxed each charge at fixed volume and spin, first in r²SCAN (500 eV) from distorted starts and from the neighbouring charges' structures, and then in HSE06 (450 eV) from the best of those, at the k-point (¼, ¼, ¼), with Γ too for the band edges. Spin–orbit coupling and zero-point motion are left out. Charged cells have Kumagai and Oba's correction, and vertical levels that of Gake et al., both in our own code, with the film's dielectric constants from perturbation theory in r²SCAN, at Γ in one to three of its cells.", "known_error": "In our tests, mostly on vacancies, H and main-group guests in oxides and nitrides, a site's thermodynamic level in HSE06 moved by 0.05 eV in VASP at the same structures (root mean square), by 0.2 in a cell four times as large, and by 0.2 with 60% more starts, which moved a mean of six sites by 0.1. Most hardly moved, and a few by 1 eV or more. Those starts moved HSE06's vertical levels by 0.4 eV, and formation energies in both HSE06 and r²SCAN by 0.2, apart from two sites in Si₃N₄. Where we compared them, HSE06's gaps of such cells lay from about 1.5 eV under measured ones (SiO₂ and AlN) to about 1 over (Nb₂O₅), so whether a level near an edge is in a real film's gap isn't settled.", "check_against_measurements": "In HSE06, eleven vertical levels in amorphous oxides were 0.9 eV from measured absorption, photoemission and detrapping energies (root mean square), which misses our bar of 0.6, though an absorption also has the attraction that these leave out. The error in a change was 1.2 eV, against 2.1 for predicting none. HSE06's thermodynamic levels in two silicate glasses failed against redox potentials in melts: under 80% of pairs were in order, and changes were worse than predicting none. A melt compensates each charge and these cells don't, and the errors follow the defect's charge, by about 1 eV for each unit.", "definitions": "A level is the Fermi level at which two relaxed charges are equal in energy, whatever barrier lies between them. A vertical level keeps the atoms of its first charge, and has no attraction between electron and hole. Each method's edges are its own highest filled and lowest empty levels of the same cell with nothing added. They can be tail states, and they and the film's own traps can lie on the miscoordinated atoms that a fast quench leaves. U is the level at which a charge gains an electron less that at which it loses one. It is given only at sites where every carrier is on or beside the defect, so its mean needn't be the difference of the mean levels. A carrier counts as spread if under about half of it lies in a sphere of 15 atoms' volume. So small a cell can't hold a shallow, hydrogen-like state. A state with no unpaired electron is spin-restricted. Each method has its own state of each charge, which is the lowest that it found, except that one with a spread carrier has to be 0.7 eV lower to count, and one with a carrier trapped elsewhere 0.5 eV. Charges that weren't tried can be lower, as the film itself can trap further carriers. A bond is any contact within 0.45 Å of the covalent radii's sum that no third atom bridges at over 80°. Formation energies have the Fermi level at the method's own valence edge, and exchange atoms with H₂ molecules. They leave out what the glass itself gained, where undoing the defect shows a gain. An atom's spin or share is that in its Voronoi cell.", "charges_tried": ["+1", "0", "−1"], "site": "8 of 12", "place_angstrom": [7.8, 10.32, 3.32], "the_host_cells_atoms_by_number_of_bonds_in_r2scan": {"Al": {"4": 13, "5": 8, "6": 7}, "Hf": {"6": 6, "7": 7, "8": 1}, "O": {"2": 2, "3": 49, "4": 19}}, "structure_before_relaxing_made_from_the_r2scan_host": {"lattice_angstrom": [[10.732, -0.236, -0.228], [-0.23, 10.615, 0.02], [-0.227, 0.023, 10.949]], "positions_angstrom": {"Al1": [4.7, 9.43, 9.65], "Al2": [2.92, 1.14, 8.83], "Al3": [5.49, 3.4, 0.52], "Al4": [5.31, 6.59, 3.25], "Al5": [2.24, 4.52, 8.93], "Al6": [5.73, 9.26, 7.14], "Al7": [6.22, 8.2, 0.74], "Al8": [2.58, 7.55, 4.81], "Al9": [5.25, 9.54, 4.17], "Al10": [9.05, 7.23, 0.06], "Al11": [7.95, 2.32, 3.15], "Al12": [4.5, 2.11, 3.25], "Al13": [7.86, 7.38, 3.32], "Al14": [5.04, 6.18, 6.59], "Al15": [5.91, 1.43, 9.15], "Al16": [9.43, 2.27, 7.7], "Al17": [-0.6, 1.37, 5.15], "Al18": [4.65, 0.27, 1.13], "Al19": [2.67, 4.89, 3.55], "Al20": [5.08, 3.78, 8.22], "Al21": [10.55, 3.86, 3.59], "Al22": [0.62, 2.43, 10.45], "Al23": [8.09, 4.91, 1.52], "Al24": [1.06, 1.83, 2.57], "Al25": [8.66, 4.99, 9.36], "Al26": [5.43, 4.01, 4.84], "Al27": [6.66, 6.83, 8.88], "Al28": [0.74, 5.28, 6.14], "Hf29": [8.53, -0.19, 9.1], "Hf30": [0.55, 10.45, 7.16], "Hf31": [2.9, 3.01, 6.3], "Hf32": [6.69, 1.67, 5.87], "Hf33": [3.79, 6.57, 0.07], "Hf34": [2.6, 7.97, 8.03], "Hf35": [10.46, 7.96, 4.89], "Hf36": [9.47, 9.7, 1.72], "Hf37": [1.23, 9.52, 10.48], "Hf38": [2.37, 10.08, 3.18], "Hf39": [0.43, 5.35, 0.76], "Hf40": [8.85, 2.06, 0.38], "Hf41": [9.8, 7.6, 8.19], "Hf42": [8.47, 5.2, 6.17], "O43": [7.37, 1.32, 10.04], "O44": [5.61, 3.12, 9.79], "O45": [8.56, 1.0, 2.12], "O46": [9.34, 3.96, -0.15], "O47": [6.26, 10.12, 8.63], "O48": [1.96, 6.53, 0.77], "O49": [9.52, 6.05, 1.44], "O50": [4.96, 7.33, 1.59], "O51": [9.13, 8.64, 3.42], "O52": [10.24, 9.81, 8.72], "O53": [1.07, 6.51, 4.94], "O54": [5.51, 7.72, 10.0], "O55": [2.69, 1.59, 3.19], "O56": [4.2, 3.96, 3.42], "O57": [10.38, 6.22, 6.79], "O58": [1.9, 4.11, 4.96], "O59": [4.45, 4.78, 0.48], "O60": [4.18, 9.16, 7.9], "O61": [0.35, -0.11, 5.1], "O62": [10.02, 4.21, 5.24], "O63": [8.95, 3.92, 7.9], "O64": [4.89, 0.15, 2.99], "O65": [1.16, 4.1, 10.24], "O66": [5.64, 5.45, 8.22], "O67": [8.44, 1.53, 4.71], "O68": [5.61, 9.82, 0.44], "O69": [3.46, 6.46, 3.61], "O70": [-0.24, 8.7, 0.62], "O71": [7.01, 5.95, 2.56], "O72": [1.09, 4.65, 2.64], "O73": [3.33, 3.12, 8.55], "O74": [2.4, 1.25, 7.08], "O75": [1.44, 8.68, 6.45], "O76": [8.18, 8.29, 9.41], "O77": [8.15, 6.2, 7.97], "O78": [7.16, 3.35, 1.19], "O79": [6.3, 2.51, 3.73], "O80": [7.91, 8.2, 1.21], "O81": [7.03, 3.76, 5.82], "O82": [9.57, 8.8, 6.56], "O83": [0.73, 0.12, 2.37], "O84": [0.29, 2.5, 1.15], "O85": [4.73, 2.02, 1.36], "O86": [9.45, 0.06, -0.01], "O87": [5.92, 10.25, 5.67], "O88": [3.42, 6.95, 6.39], "O89": [2.99, 6.09, 9.05], "O90": [5.65, 2.14, 7.56], "O91": [9.93, 6.18, 9.88], "O92": [-0.16, 1.77, 6.82], "O93": [1.49, 4.33, 7.38], "O94": [4.53, 2.18, 5.2], "O95": [6.24, 8.18, 3.67], "O96": [9.89, 1.83, 9.33], "O97": [4.4, 0.63, 9.7], "O98": [8.98, 3.76, 2.75], "O99": [2.82, 10.04, 1.22], "O100": [1.99, 10.06, 8.61], "O101": [8.11, 1.12, 7.39], "O102": [6.15, 7.59, 7.14], "O103": [7.46, 5.95, 10.43], "O104": [1.76, 1.18, 10.21], "O105": [3.13, 8.56, 10.18], "O106": [1.31, 8.53, 3.74], "O107": [0.9, 7.92, 9.18], "O108": [0.13, 2.37, 3.92], "O109": [3.63, 9.02, 4.52], "O110": [5.69, 5.81, 4.9], "O111": [8.69, 6.62, 4.74], "O112": [4.43, 4.34, 6.48], "H113": [7.8, 10.32, 3.32]}}, "gap_in_hse06_ev": 5.89, "gap_in_r2scan_ev": 4.81, "levels": [{"charges": "+1/0", "above_valence_edge_in_hse06_ev": 5.37, "below_conduction_edge_in_hse06_ev": 0.52, "above_valence_edge_in_r2scan_ev": 4.36}, {"charges": "0/−1", "above_valence_edge_in_hse06_ev": 2.26, "below_conduction_edge_in_hse06_ev": 3.62, "above_valence_edge_in_r2scan_ev": 1.57}, {"charges": "+1/−1", "above_valence_edge_in_hse06_ev": 3.82, "below_conduction_edge_in_hse06_ev": 2.07, "above_valence_edge_in_r2scan_ev": 2.97}], "vertical_levels": [{"from_charge": "0", "to_charge": "−1", "above_valence_edge_in_hse06_ev": 4.52, "below_conduction_edge_in_hse06_ev": 1.36}, {"from_charge": "−1", "to_charge": "0", "above_valence_edge_in_hse06_ev": 0.16, "below_conduction_edge_in_hse06_ev": 5.72}], "u_by_charge_in_hse06_ev": {"0": -3.11}, "states_in_hse06": [{"charge": "+1", "unpaired_electrons": 0, "carriers": "on or beside the defect", "lowest_of_the_charges_tried_at_fermi_levels": "below 3.82 eV", "formation_energy_in_hse06_ev": -2.94, "formation_energy_in_r2scan_ev": -2.07, "correction_included_in_hse06_ev": 0.14, "bonds_of_the_added_H": "O at 0.97 Å", "unpaired_electrons_tried_in_either_method": [0], "starts": {"HSE06": 1, "r²SCAN": 23}, "largest_force_ev_per_angstrom": 0.021, "relaxed_positions_of_atoms_that_moved_over_0.15_angstrom": {"Al9": [5.13, 9.64, 4.25], "Al13": [8.41, 6.96, 2.87], "Al23": [8.04, 4.83, 1.3], "O51": [9.25, 8.49, 3.3], "O95": [6.14, 8.2, 3.87], "O111": [8.79, 6.49, 4.58], "H113": [6.69, 7.99, 4.64]}}, {"charge": "0", "unpaired_electrons": 1, "carriers": "on or beside the defect", "formation_energy_in_hse06_ev": 2.44, "formation_energy_in_r2scan_ev": 2.29, "bonds_of_the_added_H": "none", "atoms_with_most_spin": [{"atom": "H113", "spin": 0.77}], "unpaired_electrons_tried_in_either_method": [1], "starts": {"HSE06": 1, "r²SCAN": 27}, "largest_force_ev_per_angstrom": 0.02, "relaxed_positions_of_atoms_that_moved_over_0.15_angstrom": {"H113": [7.05, 10.42, 3.22]}}, {"charge": "−1", "unpaired_electrons": 0, "lowest_of_the_charges_tried_at_fermi_levels": "above 3.82 eV", "formation_energy_in_hse06_ev": 4.7, "formation_energy_in_r2scan_ev": 3.87, "correction_included_in_hse06_ev": 0.11, "bonds_of_the_added_H": "Al at 1.71, Hf at 2.10 Å", "unpaired_electrons_tried_in_either_method": [0], "starts": {"HSE06": 1, "r²SCAN": 17}, "largest_force_ev_per_angstrom": 0.011, "relaxed_positions_of_atoms_that_moved_over_0.15_angstrom": {"Al6": [5.7, 9.18, 7.27], "Al9": [5.36, 9.76, 4.18], "Al13": [7.82, 7.4, 3.51], "Hf32": [6.64, 1.54, 5.74], "O64": [4.72, 0.21, 2.89], "O67": [8.5, 1.68, 4.78], "O79": [6.32, 2.71, 3.66], "O87": [5.76, 10.18, 5.91], "H113": [6.52, 11.0, 4.01]}}]}